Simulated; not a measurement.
{"formula": "C8H5F", "space_group": "P2_1", "property": "orbital make-up of the electronic states", "method": {"name": "r²SCAN+rVV10, with Löwdin's projections of the states", "program": "our DFT code", "known_error": "In our tests on 61 crystals, our DFT code and VASP agreed within 0.05 eV on a centre and 1 point on a share nine times in ten, but another choice of orbitals often changes a share by 10 to 60% of itself, and typically moves a centre by 0.1 eV, or by 0.3 for an early metal's d and 0.7 for a metal's p."}, "notes": ["Our DFT code projects the states on free atoms' orbitals, made orthogonal by Löwdin's method, and our own script averages over energy, so counts and shares are approximate.", "A shell's centre is the mean energy of the middle 80% of its filled states, over all its element's atoms, and its marks are the means around their 10% and 90% points. Its count includes its share of the bonds, so a formally empty shell has one too.", "What a shell has below the lowest energy that is counted, as in the 2s bands of N, O and F, is left out, so its count can be short.", "Energies are from the valence-band top, and states are counted down to −12 eV. A shell may have gaps between its marks, so its centre is a mean and needn't be a level. Weight in a distant band can pull a mark far out, and the centre too.", "The shares of the highest filled and the lowest empty state are means over any states that are degenerate with them. Those within 0.3 eV can differ, since a flatter band nearby can outweigh that state.", "The rest of the states lies in shells that aren't named, such as most elements' outer s, or in no orbital, as between the atoms.", "The remaining notes are on the crystal's structure and ground state.", "In a crystal of molecules, the gap in r²SCAN+rVV10 was typically 35 to 45% narrower than by G₀W₀ in our tests."], "values": {"filled_shells": {"C 2p": {"electrons_per_atom": 2.8, "centre_eV": -4.15, "lower_mark_eV": -9.1, "upper_mark_eV": -0.4}, "H 1s": {"electrons_per_atom": 0.7, "centre_eV": -5.83, "lower_mark_eV": -9.5, "upper_mark_eV": -3.0}, "F 2p": {"electrons_per_atom": 5.3, "centre_eV": -5.67, "lower_mark_eV": -9.0, "upper_mark_eV": -2.9}}, "shares_within_0.3_eV_of_the_valence_band_top_percent": {"C 2p": 95, "F 2p": 5, "the rest": 1}, "shares_within_0.3_eV_of_the_conduction_band_bottom_percent": {"C 2p": 94, "F 2p": 1, "H 1s": 1, "the rest": 5}, "shares_of_the_highest_filled_state_percent": {"C 2p": 93, "F 2p": 6, "the rest": 1}, "shares_of_the_lowest_empty_state_percent": {"C 2p": 94, "the rest": 5}}, "structure": {"cell": {"a": 6.962, "b": 5.862, "c": 7.206, "beta": 104.1}, "sites": [["C", "2a", -0.0068, 0, 0.3496], ["C", "2a", 0.1112, 0.8675, 0.3128], ["C", "2a", 0.1859, 0.5032, 0.1805], ["C", "2a", 0.2493, 0.7111, 0.2702], ["C", "2a", 0.3139, 0.3473, 0.132], ["C", "2a", 0.4155, 0.1025, 0.7335], ["C", "2a", 0.4535, 0.7573, 0.3137], ["C", "2a", 0.4851, 0.8988, 0.825], ["H", "2a", 0.1048, 0.6231, 0.6155], ["H", "2a", 0.2552, 0.1906, 0.0613], ["H", "2a", 0.2591, 0.1418, 0.6999], ["H", "2a", 0.3834, 0.7792, 0.8654], ["H", "2a", 0.5057, 0.9168, 0.3843], ["F", "2a", 0.009, 0.9551, 0.8608]], "relaxed_in": "r²SCAN+rVV10", "starting_structure": "a measured one from the Crystallography Open Database"}, "ground_state": {"method": "r²SCAN+rVV10", "program": "our DFT code", "energy_above_hull_meV_per_atom": 354, "magnetic_order": "none"}, "notes_on_the_results": {"notes": ["The remaining notes are on the crystal's structure and ground state.", "Its volume ends 6% smaller than in the measured structure from which it began. The calculation leaves out thermal and zero-point expansion."]}, "run_times": {"this_property": ["Our DFT code, r²SCAN+rVV10 single point with density of states (28 atoms, 80 k-points, 640-point k-mesh for the density of states): 49 s on 16 vCPUs (AMD EPYC)."]}}